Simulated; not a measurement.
{"formula": "BaZnOS", "space_group": "Pca2_1", "property": "elastic stiffness", "method": {"name": "r²SCAN, from the stresses under strains of about 1% with the atoms relaxed, at 0 K", "program": "dft", "known_error": "In our tests of r²SCAN on semiconductors and insulators without moments, the bulk modulus was typically 6% from the measured one (167 crystals), and the shear modulus 4%, mostly too high (57)."}, "notes": ["The constants are the independent ones, in Voigt's notation, with x along a and y in the plane of a and b.", "The first three moduli are a polycrystal's, as Hill's means of Reuss's and Voigt's bounds, and they give the sound speeds and the Debye temperature. The hydrostatic bulk modulus is a single crystal's, in the limit of zero pressure. The minimum conductivity is Cahill's estimate of what vibrations alone would carry in the same solid fully disordered, at high temperature, and isn't the crystal's.", "An elastically stable crystal can still have unstable vibrations.", "The remaining notes are on the crystal's structure and ground state.", "The gap of an oxide of Zn, Cd, In or tetravalent Sn in r²SCAN is often half the real one."], "caution": "Some of these results are doubtful; see the notes after them.", "values": {"bulk_modulus_GPa": 44.8, "shear_modulus_GPa": 29.4, "young_modulus_GPa": 72.3, "poisson_ratio": 0.23, "elastically_stable": true, "elastic_constants_GPa": {"C11": 138, "C12": 12.4, "C13": 25.8, "C22": 75.9, "C23": -6.2, "C33": 154, "C44": 16.3, "C55": 22.8, "C66": 18.0}, "density_g_per_cm3": 4.93, "hydrostatic_bulk_modulus_GPa": 41.7, "bulk_modulus_bounds_GPa": [41.7, 47.9], "shear_modulus_bounds_GPa": [24.9, 33.8], "universal_anisotropy_index": 1.9, "bulk_over_shear_modulus": 1.53, "young_moduli_along_x_y_z_GPa": [131, 74.3, 148], "linear_compressibilities_along_x_y_z_per_TPa": [4.95, 12.9, 6.19], "longitudinal_sound_speed_km_per_s": 4.13, "transverse_sound_speed_km_per_s": 2.44, "mean_sound_speed_km_per_s": 2.7, "debye_temperature_K": 291, "minimum_lattice_thermal_conductivity_W_per_m_K": 0.66}, "structure": {"cell": {"a": 6.295, "b": 8.907, "c": 6.024}, "sites": [["Ba", "4a", 0.0216, 0.1988, 0], ["Zn", "4a", 0.0953, 0.5748, 0.0269], ["O", "4a", 0.1291, 0.535, 0.362], ["S", "4a", 0.0239, 0.836, 0.0019]], "relaxed_in": "r²SCAN", "starting_structure": "a calculated one from the Open Quantum Materials Database"}, "ground_state": {"method": "r²SCAN", "program": "dft", "energy_above_hull_meV_per_atom": 96, "magnetic_order": "none"}, "notes_on_the_results": {"notes": ["The crystal is so anisotropic that its polycrystal's shear modulus, and what follows from that, is only a rough guide.", "The remaining notes are on the crystal's structure and ground state.", "The crystal lies 96 meV per atom above another structure of this formula, a measured one (COD 4310117) in space group Cmcm."]}, "run_times": {"this_property": ["r²SCAN relaxation in a fixed cell for the elastic constants, 7 runs (16 atoms, 72 k-points): from 6 s (2 steps) to 47 s (6 steps) on 16 vCPUs, summing to 3.6 min."]}}